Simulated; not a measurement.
{"formula": "Sc3Br7Cl", "space_group": "Cm", "property": "band gap", "method": {"name": "HSE06, without phonons or spin–orbit coupling", "program": "dft", "known_error": "In our tests HSE06 and r²SCAN disagreed on which magnets are half-metals, as on Co₂MnSi and Co₂FeSi, and we have no test of one spin's gap against measurement."}, "notes": ["HSE06 exaggerates a metal's splitting of the spins, and can make a half-metal of one that really has no such gap, or no moments.", "The calculation keeps the crystal's symmetry, so it could miss a gap that needs orbitals or charges to order, or atoms to pair.", "The remaining notes are on the crystal's structure and ground state.", "Without a U, r²SCAN+rVV10 can turn an insulating oxide or halide with moments into a metal.", "r²SCAN+rVV10 can give a metal moments that are too large, or that the real one lacks, and can choose the wrong order."], "caution": "The crystal's structure or ground state is in some doubt; see the notes after the results.", "structure": {"cell": {"a": 13.114, "b": 7.582, "c": 9.049, "beta": 136.52}, "sites": [["Sc", "2a", 0, 0, 0], ["Sc", "4b", 0.2471, 0.2482, -0.0017], ["Br", "2a", 0.4504, 0, 0.2404], ["Br", "2a", 0.5462, 0, 0.7574], ["Br", "2a", 0.9604, 0, 0.257], ["Br", "4b", 0.206, 0.2466, 0.2448], ["Br", "4b", 0.292, 0.2544, 0.7556], ["Cl", "2a", 0.0497, 0, 0.7695]], "relaxed_in": "r²SCAN+rVV10", "starting_structure": "a calculated one from the Alexandria database"}, "values": {"band_gap_eV": 0.0, "gap_of_one_spin_eV": 3.83, "sizes_of_the_largest_moments_within_atomic_spheres_μB": {"Sc": 0.27}}, "ground_state": {"method": "r²SCAN+rVV10", "program": "dft", "energy_above_hull_meV_per_atom": 19, "band_gap_eV": 0.0, "magnetic_order": "ferromagnetic", "kind_of_order_is_decided_in_this_method": false}, "notes_on_the_results": {"notes": ["It is a half-metal in HSE06: the minority spin has a gap of 3.83 eV, with the Fermi level about 3.6 eV above the gap's lower edge.", "In r²SCAN+rVV10 it is a half-metal too.", "The remaining notes are on the crystal's structure and ground state.", "The magnetic order is undecided, since the lowest states are too close to rank with confidence.", "The ground state's Fermi level lies about 0.2 eV above a gap of about 2.6 eV, with 1 electron between them for every 11 atoms."]}, "run_times": {"this_property": ["HSE06 single point with band energies (11 atoms, 45 k-points, bands at 9 k-points, spin-polarised): 1.8 min on 16 vCPUs (Intel Xeon)."]}}